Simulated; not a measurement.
{"fragment": "I", "formula": "I", "covered_by": "PF3*, 3 in the cell, or 2.9 a nm²", "face": "Ir(111)", "about": "Part of a network of reactions for the thermal atomic layer deposition of Ir on itself. The slab was cut from the crystal at rev-vdW-DF2's lattice (a = 3.859 Å), and is 11.1 Å thick, with its lowest 67% of atoms held. In rev-vdW-DF2's tests of this slab with Cl, CO and an adatom, a finer k-mesh than the energies' moved an energy of adsorption by up to 0.02 eV (1.0%), a wider cell (where the site was the same) by 0.05 eV (2.3%), and more held layers by 0.06 eV (2.9%), where the percentages are of those energies' mean size.", "method": "Plane-wave PAW DFT in our DFT code. rev-vdW-DF2 made the structures and vibrations, from starts that learned potentials proposed, and r²SCAN+rVV10, optB88-vdW and RPBE are single points on those structures. optB88-vdW is close kin to rev-vdW-DF2, so their agreement shows little. RPBE has no dispersion, so it binds large fragments too weakly, to the slab and to each other. A star marks what is adsorbed. Energies are electronic, with no zero-point energy unless they say so. PET-MAD ran with D3 dispersion. The slab is Ir96, with its lowest 64 atoms held, in a cell of 1.03 nm² by 27.5 Å, with a dipole correction. Its k-mesh is 2×2 shifted for structures and 3×3 shifted for energies, which are extrapolated from a Gaussian smearing of 0.2 eV. Each energy had a search for lower electronic states. rev-vdW-DF2's also tested for a magnet, and the other methods have spin only where it found one. In a bond or a structure the slab's atoms are marked (s) and the layer's (l), and z is from the slab's highest atom under the layer alone. Atoms count as bonded within 1.22 times the sum of their covalent radii plus 0.1 Å, and hollows of different stacking aren't told apart. Wavenumbers are with the slab held still, so by the reduced mass the stretch of a bond to one of its atoms is too low, by up to about half where that atom is much the lighter. The layer is held still too, so the stretch of a heavy atom's bond to one of its light atoms can be several times too low. The layer's copies are spectators, and whatever the equation names is added to them. Every structure has that same count, which stay whole on the slab but are arranged anew, and its energy is taken against the layer alone, as its own search arranged it, which needn't be the lowest way. What is added can squeeze the spectators into the rest of a small cell, which can cost more than on a wide face at this coverage. Only a metal atom that is added, bare or in a complex, may bond to spectators, and not if one of its ligands is their like. Any other bond to one counts as another species, and so as another step. Whether such a layer would form, or last at a process's temperature, isn't tested here.", "the_layer_alone_in_rev-vdW-DF2": {"copies_by_their_bonds": {"P to 1 Ir": 3}}, "known_errors": ["Against 9 binding energies of H, O and small molecules on Ru, Rh and Ir, derived from measurements, the mean absolute error was 0.33 eV (29% of the mean size) in rev-vdW-DF2, 0.49 (43%) in r²SCAN+rVV10, 0.33 (29%) in optB88-vdW and 0.29 (25%) in RPBE. In rev-vdW-DF2, all of them were too strong. RPBE's error is mostly that of NH₃ and two alkanes, which it binds too weakly or not at all. In rev-vdW-DF2, 7 differences between them of over 0.2 eV (0.61 on average) were 25% off, and 100% had the right sign. So rev-vdW-DF2 missed our pass mark (0.2 eV and 25%, with differences under 50% off and 85% right in sign). Trends between faces are barely tested. No measured case had a halogen, a precursor or a large ligand, or was on Mo or a compound.", "That check is of clean faces. Among spectators only two values were checked, water's binding among O on Ru and CO's barrier to burning among O on Rh (with 0.44 of a layer, against the measured 0.5), and the mean absolute error was 0.18 eV (20% of the mean size) in rev-vdW-DF2, 0.33 (37%) in r²SCAN+rVV10, 0.18 (21%) in optB88-vdW and 0.27 (30%) in RPBE. These are too few for a pass.", "A lower arrangement may exist. A fragment that is no step's reactant has seldom had such a start.", "Of 161 random states and tops on covered faces, a search twice as long from another seed found one lower by over 0.1 eV for 29 (18%), by 1.12 eV at most, and only a higher one for 25. It found one for 1 of the 2 that had none.", "In 14 random cases with no spin in the narrower cells, VASP's r²SCAN+rVV10 gave the saddles' heights over their two ends within 0.008 eV of this program's on average (1.0% of their mean size), and 0.04 eV at worst."], "search": "The learned potential PET-MAD relaxed 72 starts, and then 32 changes to the lowest. Another learned potential relaxed the lowest again. DFT relaxed 5 of the proposed structures.", "reaction": "I(g) → I*", "its_energy_eV": {"covered": {"rev-vdW-DF2": -3.07, "r²SCAN+rVV10": -3.27, "optB88-vdW": -3.01, "RPBE": -2.25, "range": "1.02 eV, 35% of their mean size (0.26 eV without RPBE)", "signs": "agree"}, "clean": {"rev-vdW-DF2": -3.13, "r²SCAN+rVV10": -3.35, "optB88-vdW": -3.02, "RPBE": -2.37}}, "rise_from_the_clean_face_eV": {"rev-vdW-DF2": 0.05, "r²SCAN+rVV10": 0.08, "optB88-vdW": 0.01, "RPBE": 0.12, "range": "0.11 eV, of values near zero (0.07 eV without RPBE)", "signs": "too near zero to tell"}, "in_rev-vdW-DF2": {"bonded": "I to 3 Ir", "bonded_on_the_clean_face": "I to 3 Ir", "bonds_to_the_slab_Å": {"I1–Ir(s)": [2.7, 2.75, 2.75]}, "bader_charge_e": 0.08, "work_function_eV": {"the_layer_alone": 5.55, "with_it": 5.21}, "wavenumbers_cm-1": "63 72 126", "to_the_nearest_spectators_Å": ["I1–F(l) 3.71", "I1–F(l) 3.73", "I1–F(l) 4.46"], "structure_Å": "I1 0.00 0.00 2.00; Ir(s) 1.44 0.78 -0.21; Ir(s) -1.36 0.78 -0.20; Ir(s) 0.04 -1.64 -0.21; F(l) 2.09 -2.90 2.97; F(l) 3.58 -0.38 2.97; F(l) 1.34 4.14 2.94"}, "run_times": ["a search for a fragment's layers with the learned potential PET-MAD (128 atoms): 2,328 s on 16 vCPUs (AMD EPYC).", "anneals by molecular dynamics, and relaxations with a learned potential, and not DFT (108 atoms): 124 s on one shared H100.", "relaxations with a learned potential, and not DFT, 2 runs (108 to 109 atoms): 2 to 3 s each on one shared H100.", "rev-vdW-DF2 relaxation of a slab in our DFT code, 10 runs (108 to 109 atoms): 72 to 555 s each on 16 vCPUs (AMD EPYC, Intel Xeon).", "rev-vdW-DF2 single point on a slab in our DFT code, with a search for lower electronic states, 3 runs (108 to 109 atoms): 36 to 810 s each on 16 vCPUs (AMD EPYC, Intel Xeon).", "a search for a fragment's poses with the learned potential PET-MAD (97 atoms): 98 s on 16 vCPUs (AMD EPYC).", "a search for a fragment's poses among spectators with the learned potential PET-MAD (109 atoms): 264 s on 16 vCPUs (AMD EPYC).", "r²SCAN+rVV10 single point on a slab in our DFT code, with a search for lower electronic states, 2 runs (108 to 109 atoms): 253 to 443 s each on 16 vCPUs (AMD EPYC, Intel Xeon).", "optB88-vdW single point on a slab in our DFT code, with a search for lower electronic states, 2 runs (108 to 109 atoms): 64 to 168 s each on 16 vCPUs (AMD EPYC, Intel Xeon).", "RPBE single point on a slab in our DFT code, with a search for lower electronic states, 2 runs (108 to 109 atoms): 71 to 100 s each on 16 vCPUs (AMD EPYC).", "rev-vdW-DF2 force constants of an adsorbate by finite differences in our DFT code (109 atoms): 352 s on 16 vCPUs (Intel Xeon)."]}